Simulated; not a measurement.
{"step": "CHCHCC* → C2H2* + C2*", "face": "RhAl(110)", "about": "Part of a network of reactions for the thermal atomic layer deposition of RhAl on itself. The slab was cut from the crystal at rev-vdW-DF2's lattice (a = 2.990 Å), and is 6.4 Å thick, with its lowest 50% of atoms held and Al and Rh outermost. In rev-vdW-DF2 it had the lowest surface energy of 8 endings of 5 low-index faces that aren't polar, each in its smallest cell, at chemical potentials midway between those of the film's equilibria with its two neighbouring solids. In rev-vdW-DF2's tests of this slab with Cl, CO and an adatom, a finer k-mesh than the energies' moved an energy of adsorption by up to 0.04 eV (2.3%), a wider cell (where the site was the same) by 0.009 eV (0.5%), and more held layers by 0.06 eV (3.7%), where the percentages are of those energies' mean size.", "method": "Plane-wave PAW DFT in our DFT code. rev-vdW-DF2 made the structures and vibrations, from starts that learned potentials proposed, and r²SCAN+rVV10, optB88-vdW and RPBE are single points on those structures. optB88-vdW is close kin to rev-vdW-DF2, so their agreement shows little, and RPBE has no dispersion, so it binds large fragments too weakly. A star marks what is adsorbed. Each fragment is alone in its cell on a clean face, where a film that grows is crowded and rough. Energies are electronic, with no zero-point energy unless they say so. The slab is Al32Rh32, with its lowest 32 atoms held, in a cell of 1.01 nm² by 22.5 Å, with a dipole correction. Its k-mesh is 2×2 shifted for structures and 3×3 for energies, which are extrapolated from a Gaussian smearing of 0.2 eV. Each energy had a search for lower electronic states. rev-vdW-DF2's also tested for a magnet, and the other methods have spin only where it found one. Wavenumbers are with the slab held still, so by the reduced mass the stretch of a bond to one of its atoms is too low, by up to about half where that atom is much the lighter. Reactants and products are each at their lowest found, and apart, from runs that aren't among those timed here. Atoms count as bonded within 1.22 times the sum of their covalent radii plus 0.1 Å, and hollows of different stacking aren't told apart.", "search": "The learned potential PET-MAD began 18 scans and 40 guesses with the bonds half made, and refined the lowest, which it also tried at 24 other places. Another learned potential climbed from 32 copies of the lowest tops. DFT tried 3 of the lowest paths, and a lower one may exist. Moves between sites and conformers are taken to be faster than the step. One calculator jumped between all these structures, which is the likely cause of any warning on its trajectory's energy.", "known_errors": ["Against 15 barriers of small molecules on Ru, Rh, Ir and NiAl, derived from measurements (three are those of functionals that match molecular beams, one of them RPBE), the mean absolute error was 0.41 eV (46% of the mean size) in rev-vdW-DF2, 0.50 (55%) in r²SCAN+rVV10, 0.35 (39%) in optB88-vdW and 0.16 (18%) in RPBE. On average rev-vdW-DF2 put the 7 from the gas 0.56 eV (77%) too low, the 5 splittings on the surface 0.29 eV (31%) too low and the 3 recombinations 0.28 eV (22%) too high. In rev-vdW-DF2, 29 differences between them of over 0.2 eV (0.87 on average) were 58% off, and 86% had the right sign. So rev-vdW-DF2 missed our pass mark (0.2 eV and 25%, with differences under 50% off and 85% right in sign). RPBE met it. Trends between faces are barely tested. No measured case had a halogen, a precursor or a large ligand, or was on Mo or a silicide.", "A random 162 steps were searched again on PET-MAD alone, about three times as hard and from another seed. In rev-vdW-DF2 its top was over 0.1 eV lower (about 14% of a typical barrier) in 24, and that much higher in 11. Only 10 of the lower ones were converged saddles that lead to the products, and those were at most 0.5 eV lower.", "As a test of the program alone, VASP made r²SCAN+rVV10 single points on the same structures for 1099 steps of smaller fragments without spin. Its barriers differed from our DFT code's by a mean 0.004 eV (0.6% of their mean size), and by at most 0.03."], "outcome": "The top is a saddle that was converged on DFT's forces, with a negative curvature along its mode. DFT relaxations from its two sides gave the structures before and after it. Those could stop at 0.05 eV/Å, so either may be a shelf and no true minimum.", "top_above_the_reactants_eV": {"rev-vdW-DF2": 1.47, "r²SCAN+rVV10": 1.47, "optB88-vdW": 1.48, "RPBE": 1.6, "range": "0.13 eV, 9% of their mean size (0.01 eV without RPBE)"}, "reaction_energy_eV": {"rev-vdW-DF2": -0.02, "r²SCAN+rVV10": -0.21, "optB88-vdW": -0.01, "RPBE": 0.08, "range": "0.29 eV, of values near zero (0.20 eV without RPBE)", "signs": "differ, but only by RPBE's"}, "rates": {"about": "By transition-state theory, at kT/h over the highest in free energy of the top and the two sides, with no tunnelling, diffusion or count of equivalent paths. Where two fragments meet, a constant is per site, and is to be multiplied by both coverages. The adsorbate's atoms vibrate harmonically on a rigid slab, with imaginary modes and those under 50 cm⁻¹ raised to that, which understates the entropy of what is loosely bound.", "°C": [200, 300, 400], "forward": {"rev-vdW-DF2_zero_point_change_to_the_top_eV": -0.07, "rev-vdW-DF2_prefactor_over_the_top_at_300_°C_per_s": "3.1e+12", "log10_rate_constant_per_s": {"rev-vdW-DF2": [-2.5, 0.2, 2.0], "r²SCAN+rVV10": [-2.4, 0.2, 2.1], "optB88-vdW": [-2.6, 0.1, 2.0], "RPBE": [-3.8, -1.0, 1.1], "range": [1.4, 1.2, 1.0], "range_without_RPBE": [0.2, 0.1, 0.1]}}, "backward": {"rev-vdW-DF2_zero_point_change_to_the_top_eV": -0.03, "rev-vdW-DF2_prefactor_over_the_top_at_300_°C_per_s": "7.8e+12", "log10_rate_constant_per_s": {"rev-vdW-DF2": [-2.7, 0.0, 2.0], "r²SCAN+rVV10": [-4.7, -1.6, 0.6], "optB88-vdW": [-2.7, 0.1, 2.0], "RPBE": [-3.0, -0.2, 1.8], "range": [2.0, 1.7, 1.4], "range_without_RPBE": [2.0, 1.7, 1.4]}}}, "in_rev-vdW-DF2": {"apart": {"CHCHCC*": "C to 1 Al and 2 Rh; C to 1 Al and 1 Rh (×2)", "C2H2*": "C to 2 Al and 1 Rh (×2)", "C2*": "C to 2 Al and 1 Rh (×2)"}, "along_the_path": {"before": {"eV_against_the_top_on_the_structures_mesh": -1.41, "parting_C2–C3_Å": 1.44, "bonded": "C to 1 Al and 2 Rh; C to 1 Al and 1 Rh (×2); C to 1 Al"}, "top": {"eV_against_the_top_on_the_structures_mesh": 0.0, "parting_C2–C3_Å": 1.95, "bonded": "C to 1 Al and 2 Rh (×2); C to 2 Al and 1 Rh (×2)"}, "after": {"eV_against_the_top_on_the_structures_mesh": -0.2, "parting_C2–C3_Å": 2.52, "bonded": "C to 1 Al and 2 Rh (×2); C to 2 Al and 1 Rh (×2)"}}, "at_the_top": {"bonds_to_the_slab_Å": {"C1–Al(s)": [1.95], "C1–Rh(s)": [2.23, 2.27], "C2–Al(s)": [2.12], "C2–Rh(s)": [2.21, 2.29], "C3–Rh(s)": [2.15], "C3–Al(s)": [2.25, 2.39], "C5–Rh(s)": [2.12], "C5–Al(s)": [2.13, 2.33]}, "own_bonds_Å": {"C1–C2": 1.33, "C3–H4": 1.09, "C3–C5": 1.42, "C5–H6": 1.1}, "bader_charge_e": -2.37, "bader_charges_e": {"C1": -0.83, "C2": -0.6, "C3": -0.38, "H4": 0.09, "C5": -0.71, "H6": 0.06}, "work_function_eV": {"clean": 5.05, "with_it": 4.79}, "d_band_centre_of_the_bonded_atoms_when_clean_eV": -1.61, "largest_move_of_a_slab_atom_Å": 0.32, "wavenumbers_cm-1": "326i 229 290 308 344 370 388 410 474 572 734 880 1050 1145 1169 1500 3011 3043", "structure_Å": "C1 0.00 0.00 1.36; C2 1.09 -0.75 1.47; C3 0.78 -2.67 1.55; H4 0.23 -2.63 2.49; C5 1.87 -3.57 1.43; H6 2.21 -4.02 2.37; Al(s) -1.35 0.85 0.25; Rh(s) -0.28 -1.73 -0.08; Rh(s) 1.44 0.68 -0.19; Al(s) 2.46 -1.70 0.16; Al(s) 0.50 -4.21 -0.06; Rh(s) 3.16 -4.16 -0.15"}}, "run_times": ["a search for a fragment's poses with the learned potential PET-MAD (70 atoms): 358 s on 16 vCPUs (AMD EPYC).", "a search for a step's saddles with the learned potential PET-MAD (70 atoms): 738 s on 16 vCPUs (Intel Xeon).", "rev-vdW-DF2 search for a saddle and its ends in our DFT code, with the learned potential PET-MAD choosing the steps (70 atoms): 731 s on 16 vCPUs (AMD EPYC).", "rev-vdW-DF2 relaxation of a slab in our DFT code (64 atoms): 21 s on 16 vCPUs (AMD EPYC).", "rev-vdW-DF2 single point on a slab in our DFT code, with a search for lower electronic states, 3 runs (64 to 70 atoms): 12 to 164 s each on 16 vCPUs (AMD EPYC).", "r²SCAN+rVV10 single point on a slab in our DFT code, with a search for lower electronic states, 2 runs (64 to 70 atoms): 55 to 93 s each on 16 vCPUs (AMD EPYC).", "optB88-vdW single point on a slab in our DFT code, with a search for lower electronic states, 2 runs (64 to 70 atoms): 19 to 33 s each on 16 vCPUs (AMD EPYC).", "RPBE single point on a slab in our DFT code, with a search for lower electronic states, 2 runs (64 to 70 atoms): 16 to 29 s each on 16 vCPUs (AMD EPYC, Intel Xeon).", "searches for saddles and their ends with a learned potential, and not DFT (70 atoms): 19 s on one shared H100.", "rev-vdW-DF2 force constants of an adsorbate by finite differences in our DFT code (70 atoms): 449 s on 16 vCPUs (Intel Xeon)."]}